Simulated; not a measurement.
{"formula": "Ta", "space_group": "Im-3m", "property": "sound speeds, the Debye temperature, and rough estimates of the thermal conductivity", "method": {"name": "Christoffel's equation for sound, starting from the crystal as relaxed in RPBE", "program": "dft", "run_in": "RPBE", "by_quantity": ["Debye temperature, longitudinal speed of sound, transverse speed of sound: RPBE, from the elastic constants"], "in_general": "The elastic constants, from strained cells in the ground state's own method, give the speeds and the Debye temperature. Cahill's model gives the conductivity of a glass, and Slack's formula a rough one for the crystal, with no scattering calculated and the anharmonicity guessed from Poisson's ratio. In our test on 51 measured crystals, with r²SCAN's elastic constants, Slack's was typically off by a factor of 2.6, either way. The ground state's own program gives the stresses. Our own scripts fit the elastic constants to them, and apply the published formulas."}, "structure": {"cell": {"a": 3.339}, "sites": [["Ta", "2a", 0, 0, 0]], "relaxed_in": "RPBE", "starting_structure": "a measured one from the Crystallography Open Database"}, "values": {"longitudinal_sound_speed_of_a_polycrystal_in_km/s": 4.11, "shear_sound_speed_of_a_polycrystal_in_km/s": 1.98, "Debye_mean_of_the_sound_speeds_in_km/s": 2.22, "highest_sound_speed_in_any_direction_in_km/s": 4.23, "lowest_sound_speed_in_any_direction_in_km/s": 1.73, "acoustic_impedance_of_a_polycrystal_in_MRayl": 66.4, "Debye_temperature_from_the_elastic_constants_in_K": 249, "least_lattice_thermal_conductivity_at_300_K_by_Cahill's_model_in_W/(m_K)": 0.6, "lattice_thermal_conductivity_at_300_K_by_Slack's_formula_in_W/(m_K)": null}, "notes_on_the_results": {"notes": ["Sound, from the elastic constants by the DFT code's RPBE: in a polycrystal 4.11 km/s lengthwise and 1.98 in shear, from a bulk modulus of 189 GPa, a shear modulus of 63.1 GPa and a density of 16.15 g/cm³. Its acoustic impedance is 66.4 MRayl.", "The three waves' speeds in km/s are 3.96, 2.16 and 2.16 along a. Over all directions they range from 1.73 to 4.23.", "Debye temperature: 249 K, from a mean speed of 2.22 km/s, which is over the single crystal's directions and weights the slowest waves most.", "Cahill's model gives 0.60 W/(m K) at 300 K for the conductivity that its lattice would have as a glass, which is roughly the least that it could have.", "In RPBE it is a metal, whose electrons carry and scatter heat, so Slack's estimate is left out."]}, "run_times": {"this_calculation": ["RPBE relaxation in a fixed cell for the elastic constants, 2 runs (1 atom, 28×28×28 k-mesh, 1 step): 9 s each on 4 vCPUs (AMD EPYC)."]}}